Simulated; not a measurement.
{"formula": "Au2(SeO3)2(SeO4)", "space_group": "Cmc2_1", "property": "second-order optical susceptibility", "method": {"name": "r²SCAN perturbation theory to third order, for the electrons at low frequency with the ions held, on the structure from r²SCAN+rVV10", "program": "The DFT code, with our own scripts for the figures over directions", "known_error": "In our tests on CdTe, ZnGeP₂, GaAs and ZnO, whose gaps in r²SCAN are under 1.5 eV, the largest entries were 1.2, 1.2, 1.35 and 3.2 times those measured with infrared light (ZnO's by Zu et al., arXiv:2304.14532), and a smaller entry was far rougher."}, "notes": ["The response has local fields but no excitons, and keeps r²SCAN's own gap, which is about 1.4 eV on its k-mesh, though a mesh can miss the band edges.", "d is half of χ⁽²⁾, in Voigt's notation with x, y and z along a, b and c. Symmetry, and Kleinman's at low frequency, gives the entries that aren't listed, and all change sign in the inverted crystal.", "A powder's d is Kurtz and Perry's root mean square over orientations, which ignores phase matching. The largest d is a size, without its sign.", "Miller's ratio is the powder's d over the cube of the mean linear susceptibility.", "The values leave out spin–orbit coupling.", "The remaining notes are on the crystal's structure and ground state.", "In our tests on compounds of Rh, Ir, Pd, Pt or Au with oxygen or a halogen, the gap in r²SCAN+rVV10 was typically 30 to 50% narrower than HSE06's, which may itself be too wide."], "structure": {"cell": {"a": 16.738, "b": 6.293, "c": 8.269}, "sites": [["Au", "8b", 0.1597, 0.0324, 0], ["Se", "4a", 0, 0.1351, 0.6558], ["Se", "8b", 0.1605, 0.4587, 0.3785], ["O", "4a", 0, 0.2349, 0.476], ["O", "4a", 0, 0.2897, 0.8111], ["O", "8b", 0.0793, 0.0362, 0.1783], ["O", "8b", 0.1533, 0.3461, 0.0219], ["O", "8b", 0.1698, 0.2776, 0.535], ["O", "8b", 0.2402, 0.0287, 0.8212]], "relaxed_in": "r²SCAN+rVV10", "starting_structure": "a measured one from the Crystallography Open Database"}, "values": {"powder_d_pm_per_V": 2.72, "largest_d_with_pump_and_harmonic_polarised_alike_pm_per_V": 3.44, "light_polarised_for_that_d": "at θ = 57° from z and φ = 0° from x", "d_pm_per_V": {"d31": 3.16, "d32": 2.58, "d33": -1.2}, "refractive_indices_for_light_polarised": {"along a": 2.056, "along b": 2.331, "along c": 1.843}, "miller_ratio_pm_per_V": 0.072}, "ground_state": {"method": "r²SCAN+rVV10", "program": "dft", "energy_above_hull_meV_per_atom": 8, "magnetic_order": "none"}, "run_times": {"this_property": ["r²SCAN DFPT Raman tensors and χ⁽²⁾ with their ground state (30 atoms, 48 k-points, 180-point k-mesh for the density and further k-points of its own for the field's response): 23 min on 16 vCPUs (Intel Xeon)."]}}